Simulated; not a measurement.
{"formula": "FrCo(SO4)2", "space_group": "P-1", "property": "refractive index and optical absorption", "method": {"name": "r²SCAN+U by independent particles, moved to HSE06's gap, without excitons, local fields, phonons or spin–orbit coupling", "program": "dft", "known_error": "We have no test on magnets, and in our tests on 54 other crystals with direct gaps over 1.2 eV, it missed the refractive index measured below the gap by 3% on average."}, "notes": ["In a magnet one shift for all transitions is crude, and those within an ion's own shell, which colour many such crystals, are missing.", "The onsets share the error of HSE06's gap. In our tests on 44 magnetic insulators of 3d metals, HSE06 missed the measured gap, mostly an edge of absorption, by 0.7 eV on average, and was usually too wide.", "The remaining notes are on the crystal's structure and ground state.", "Nearly all the compounds of Fr from which the hull is built are copies of like elements' compounds, so a missing competing phase is likelier than usual.", "In our tests on oxides, the gap in r²SCAN with a U missed measured ones by 0.5 eV on average, and was about as often too wide as too narrow.", "r²SCAN+U can choose the wrong magnetic order, or give one to a crystal that really has none.", "With a U, an order of the d orbitals can distort a crystal far more than it really does."], "structure": {"cell": {"a": 4.838, "b": 4.863, "c": 9.103, "alpha": 89.06, "beta": 88.93, "gamma": 60.9}, "sites": [["Fr", "1a", 0, 0, 0], ["Co", "1b", 0, 0, 0.5], ["S", "2i", 0.3292, 0.3411, 0.3172], ["O", "2i", 0.0638, 0.6438, 0.3689], ["O", "2i", 0.2804, 0.076, 0.3746], ["O", "2i", 0.3313, 0.3339, 0.1574], ["O", "2i", 0.3661, 0.7029, 0.629]], "relaxed_in": "r²SCAN+U (U = 2.3 eV on Co)", "starting_structure": "a guess, made by putting other elements into another crystal's structure, with its cell estimated from like compounds, by learned potentials and a fit to DFT's volumes"}, "values": {"refractive_index_at_long_wavelengths": 1.77, "electronic_permittivity": 3.15, "refractive_index_at_589_nm": 1.89, "refractive_index_at_589_nm_by_polarisation": {"at 53° from c": 1.76, "at 45° from b": 1.83, "at 37° from a": 2.08}, "birefringence_at_long_wavelengths": 0.193, "birefringence_at_589_nm": 0.319, "abbe_number": null, "onset_of_direct_absorption_at_1_per_μm_eV": 2.73, "onset_above_band_gap_eV": 0.03, "onset_of_direct_absorption_at_10_per_μm_eV": 2.87, "direct_absorption_at_589_nm_per_μm": 0, "efficiency_of_an_ideal_solar_cell_0.5_μm_thick_by_direct_absorption_percent": 8.2}, "ground_state": {"method": "r²SCAN+U", "program": "dft", "energy_above_hull_meV_per_atom": 5, "magnetic_order": "antiferromagnetic", "kind_of_order_is_decided_in_this_method": false}, "notes_on_the_results": {"notes": ["Every transition is moved up by 1.27 eV, which makes the least direct gap 2.71 eV, as in HSE06. That is also its band gap, to within 0.02 eV.", "The transition across r²SCAN+U's least direct gap is forbidden or nearly so: its Kane energy 2|p|²/m is under 0.01 eV. No transition at that point up to 3.0 eV higher has a mean Kane energy of 1 eV.", "The polarisations' onsets lie close together: their spread, from where one reaches 1 per μm to where all do, is 0.08 eV.", "Up to 10 eV, the mean ε₂, smoothed by 0.1 eV, has peaks of 4.3 at 3.2 eV, 1.1 at 4.1 eV, 1.0 at 5.8 eV and 0.69 at 6.9 eV.", "The mean index rises by 0.1801 from 656 to 486 nm, for an Abbe number of 5.0, which doesn't count, since the crystal absorbs at or near those wavelengths.", "Sunlight (AM1.5G) offers 4.0 mA/cm² above the band gap of 2.70 eV, of which a film 500 nm thick on a mirror, with no reflection at its front, absorbs 3.7. With only the radiative loss of a perfect absorber with that gap, a film's efficiency would be 8.2%.", "The remaining notes are on the crystal's structure and ground state.", "The crystal's relaxation began in space group P-3 with 12 atoms in the primitive cell, and didn't keep that symmetry."]}, "run_times": {"this_property": ["HSE06 single point with band energies (24 atoms, 16 k-points, bands at 7 k-points, spin-polarised): 58 s on 32 vCPUs (Intel Xeon).", "r²SCAN+U single point with independent-particle optics, 2 runs (24 atoms, 96 k-points, spin-polarised): 1.9 min (1 k-point for the optics, 42 empty bands) and 28 min (88 empty bands, k·p interpolation between the k-points) on 16 vCPUs.", "Together these used 8.6 vCPU-hours."]}}